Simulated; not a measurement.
{"formula": "V3S", "space_group": "I-42m", "property": "plasma frequency and Fermi velocity", "method": {"name": "r²SCAN", "program": "The DFT code and BoltzTraP2 26.3.1", "known_error": "In our tests on 28 metals, its plasma frequencies missed the measured ones by 13% in the median and were mostly too high, most of all in the magnets Fe and FeSn, at 1.7 and 2.6 times the measured."}, "notes": ["BoltzTraP2 interpolated the bands from 261 irreducible k-points. The sums over the Fermi surface are at 300 K, without spin–orbit coupling. The plasma frequency is Drude's, unscreened. All electrons are taken to have one mean free path λ, which isn't calculated. Correlations that make electrons heavier are left out.", "The remaining notes are on the crystal's structure and ground state.", "A real form can lie above another if it is made at high pressure or temperature. DFT can also misrank two forms, as r²SCAN puts rutile above anatase, and hcp Co above bcc."], "structure": {"cell": {"a": 9.399, "c": 4.523}, "sites": [["V", "8f", 0.3578, 0, 0], ["V", "8i", 0.0914, 0.0914, 0.2382], ["V", "8i", 0.2002, 0.2002, 0.7402], ["S", "8g", 0.2882, 0, 0.5]], "relaxed_in": "r²SCAN", "starting_structure": "a measured one from the Crystallography Open Database"}, "values": {"plasma_frequency_eV": 1.93, "rms_fermi_velocity_1e5_m_per_s": 1.52, "resistivity_times_mean_free_path_1e-16_ohm_m2": 21.6, "lowest_plasma_frequency_eV": 1.68, "highest_plasma_frequency_eV": 2.35, "resistivity_times_mean_free_path_along_best_axis_1e-16_ohm_m2": 15.5, "resistivity_times_mean_free_path_along_worst_axis_1e-16_ohm_m2": 26.9}, "ground_state": {"method": "r²SCAN", "program": "dft", "energy_above_hull_meV_per_atom": 43, "magnetic_order": "none"}, "notes_on_the_results": {"notes": ["The plasma frequency is 1.68 eV in the ab plane and 2.35 along c, with a root mean square of 1.93.", "The resistivity times λ is 26.9 × 10⁻¹⁶ Ω m² in the ab plane and 15.5 along c, with a harmonic mean of 21.6.", "The remaining notes are on the crystal's structure and ground state.", "Another structure of this formula, one from the Materials Project in space group P4_2/nbc, lies 12 meV per atom below the crystal."]}, "run_times": {"this_property": ["r²SCAN single point with band energies, 5 runs (16 atoms, 320 k-points): from 19 s (bands at 46 k-points) to 37 s (bands at 320 k-points) on 16 vCPUs, summing to 2.4 min.", "BoltzTraP2, band interpolation and Boltzmann transport, 3 runs (16 atoms, 8 bands): from 3 s (46 irreducible k-points) to 4 s (261 irreducible k-points) on 4 vCPUs (Intel Xeon), summing to 10 s.", "Together these used 39 vCPU-minutes."]}}